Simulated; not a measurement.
{"formula": "CrSi2", "space_group": "I4/mmm", "property": "orbital make-up of the electronic states", "method": {"name": "r²SCAN, with Löwdin's projections of the states", "program": "our DFT code", "known_error": "In our tests on 61 crystals, our DFT code and VASP agreed within 0.05 eV on a centre and 1 point on a share nine times in ten, but another choice of orbitals often changes a share by 10 to 60% of itself, and typically moves a centre by 0.1 eV, or by 0.3 for an early metal's d and 0.7 for a metal's p."}, "notes": ["Our DFT code projects the states on free atoms' orbitals, made orthogonal by Löwdin's method, and our own script averages over energy, so counts and shares are approximate.", "A shell's centre is the mean energy of the middle 80% of its filled states, over all its element's atoms, and its marks are the means around their 10% and 90% points. Its count includes its share of the bonds, so a formally empty shell has one too.", "Energies are from the Fermi level, and states are counted down to −17 eV. A shell may have gaps between its marks, so its centre is a mean and needn't be a level. Weight in a distant band can pull a mark far out, and the centre too.", "Densities of states are of both spins, and are converged to about 5%, except beside narrow peaks and in dips. Those at the Fermi level are averaged over about 0.1 eV, so beside a steep edge they take in its tail.", "The rest of the states lies in shells that aren't named, such as most elements' outer s, or in no orbital, as between the atoms. Most metals' empty p shells aren't projected on, so their neighbours' counts and shares take in part of that weight."], "structure": {"cell": {"a": 3.053, "c": 7.472}, "sites": [["Cr", "2a", 0, 0, 0], ["Si", "4e", 0, 0, 0.3373]], "relaxed_in": "r²SCAN", "starting_structure": "a calculated one from the Open Quantum Materials Database"}, "values": {"filled_shells": {"Cr 3d": {"electrons_per_atom": 5.6, "centre_eV": -2.26, "lower_mark_eV": -6.2, "upper_mark_eV": -0.7}, "Si 3p": {"electrons_per_atom": 2.7, "centre_eV": -5.24, "lower_mark_eV": -10.7, "upper_mark_eV": -1.9}}, "states_at_the_fermi_level_per_eV_per_atom": 0.054, "mean_states_per_eV_per_atom_in_ranges_from_the_fermi_level": {"−1.5 to 0 eV": 0.4, "−0.3 to 0 eV": 0.082, "0 to 0.3 eV": 0.039, "0 to 1.5 eV": 0.33}, "shares_at_the_fermi_level_percent": {"Cr 3d": 79, "Si 3p": 19, "the rest": 1}, "states_at_the_fermi_level_per_eV_per_atom_of_its_element": {"Cr 3d": 0.13, "Si 3p": 0.016}}, "ground_state": {"method": "r²SCAN", "program": "our DFT code", "energy_above_hull_meV_per_atom": 0, "magnetic_order": "none"}, "notes_on_the_results": {"notes": ["Within 1.5 eV of the Fermi level the density of states, per eV and atom and averaged over about 0.1 eV, is highest (1.34) at the upper end of that range. Within 1.5 eV of the Fermi level it is lowest (0.036) at +0.15 eV."]}, "run_times": {"this_property": ["Our DFT code, r²SCAN single point with density of states (3 atoms, 13×13×13 k-mesh, 23×23×23 k-mesh for the density of states): 11 s on 4 vCPUs (AMD EPYC)."]}}